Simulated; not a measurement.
{"formula": "GeV2S4", "space_group": "C2/m", "property": "magnetic ground state among collinear orders", "method": {"name": "r²SCAN", "program": "dft", "known_error": "On metals of V to Ni other than oxides and halides in our tests, it told rightly whether a magnet has a net moment or is an antiferromagnet in 82 of 96, made strong magnets' net moments 14% too large on average, and gave moments to 13 of 22 that have no magnetic order. Its competing phases and elements may have used any of our builds. Put on one zero, their energies agreed within 0.13 meV per atom in nine of ten, but about one magnetic run in fifty ended in another state."}, "notes": ["The moments are spins alone, and a site's is that within a sphere whose radius is about 0.4 of its atom's shortest bond.", "A label such as S1 counts that element's sites, in the structure's order.", "Plain r²SCAN's moments in the antiferromagnetic metals that we tested were about right where the measured ones are large, but 1 to 2 μB too high where those are about 2 μB or less. Plain r²SCAN also gives moments, small or large, to many metals that have no magnetic order.", "Without a U, r²SCAN can turn an insulating sulfide or selenide with moments into a metal, as r²SCAN did GaV₄S₈ in our tests, though most such metals had no gap in HSE06 either."], "caution": "Some of these results are doubtful; see the notes after them.", "values": {"magnetic_order": "antiferromagnetic", "kind_of_order_is_decided_in_this_method": false, "net_moment_μB_per_formula_unit": 0.0, "site_moments_μB": {"V": [1.64, -1.64], "S1": [0.05, -0.05]}, "list_of_orders": [{"order": "the ground state's order (spins opposed in half of the V–V pairs at 3.11 Å, half at 3.84 Å, none at 5.87 Å and none at 5.97 Å)", "energy_meV_per_magnetic_atom": -23}, {"order": "spins opposed in half of the V–V pairs at 3.11 Å, half at 3.84 Å, none at 5.87 Å and all at 5.97 Å", "energy_meV_per_magnetic_atom": -14.0}, {"order": "spins opposed in half of the V–V pairs at 3.11 Å, half at 3.84 Å, all at 5.87 Å and none at 5.97 Å", "energy_meV_per_magnetic_atom": -13.4}, {"order": "spins opposed in none of the V–V pairs at 3.11 Å, none at 3.84 Å, all at 5.87 Å and none at 5.97 Å", "energy_meV_per_magnetic_atom": -8.4}, {"order": "parallel spins", "energy_meV_per_magnetic_atom": 0}, {"order": "spins opposed in all of the V–V pairs at 3.11 Å, none at 3.84 Å, none at 5.87 Å and all at 5.97 Å", "energy_meV_per_magnetic_atom": 47}]}, "structure": {"cell": {"a": 13.413, "b": 3.454, "c": 5.974, "beta": 112.6}, "sites": [["Ge", "2a", 0, 0, 0], ["V", "4i", 0.263, 0, 0.2967], ["S", "4i", 0.1276, 0, 0.4623], ["S", "4i", 0.3518, 0, 1.0023]], "relaxed_in": "r²SCAN", "starting_structure": "a calculated one from the Alexandria database"}, "ground_state": {"method": "r²SCAN", "program": "dft", "energy_above_hull_meV_per_atom": 92}, "notes_on_the_results": {"notes": ["By their coarse meshes of k-points, the list's energies can be several meV off.", "The magnetic order is undecided, since the lowest states are too close to rank with confidence. One of them has a net moment of 4.0 μB per formula unit, and the values are for another. Spins are opposed in half of the V–V pairs at 3.11 Å and in all at 3.45 Å. The spins form (110) layers 1.6 to 1.8 Å apart, two up and two down.", "This is the lowest state found from 22 collinear starts. The list's distances and energies, per V, are from rougher runs with fewer k-points, on one structure close to the final one. With the two compared states relaxed and with the full k-points, this state lies 2.0 meV per V below parallel spins. The list leaves out further states, from −3.1 up.", "By our own fit to the orders' energies, the couplings compete. So a non-collinear order, which this search leaves out, is likely to be lower on the undistorted crystal, although this order's distortion can make up for that.", "In its magnetic order, a distortion strains the crystal by up to 0.9% and shifts atoms by up to 0.05 Å, which is averaged out in the structure that is given. Before that averaging, V has 6 S at 2.32 to 2.54 Å."]}}